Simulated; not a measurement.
{"formula": "TlPbTeI", "space_group": "R3m", "property": "spin–orbit splittings at the band edges", "method": {"name": "r²SCAN with spin–orbit coupling", "program": "dft", "known_error": "In our tests on 11 semiconductors with no atom heavier than tellurium, r²SCAN's split-off energies were typically 5% under the measured ones (in Carrier and Wei, arXiv:cond-mat/0403409), while its gaps are usually too narrow, and its spin splittings have had only one test against measurement (Sakano et al., arXiv:1205.3005)."}, "notes": ["The bands, and so the gap, were made self-consistent with spin–orbit coupling, with no atom moved.", "Coordinates of k are in the reciprocal axes of the conventional cell.", "The remaining notes are on the crystal's structure and ground state.", "The ground state's two gaps alone don't show whether spin–orbit coupling has inverted the bands.", "Without spin–orbit coupling, the gap in r²SCAN+rVV10 of a compound of Pb, Bi or Po can be far wider than the real one, as it is in PbTe and Bi₂Te₃.", "With spin–orbit coupling a gap in r²SCAN+rVV10 is usually too narrow, unless the bands are inverted, so it needn't be nearer the real one than the gap without."], "caution": "Some of these results are doubtful; see the notes after them.", "structure": {"cell": {"a": 4.586, "c": 25.068}, "sites": [["Tl", "3a", 0, 0, 0], ["Pb", "3a", 0, 0, 0.1818], ["Te", "3a", 0, 0, 0.582], ["I", "3a", 0, 0, 0.7614]], "relaxed_in": "r²SCAN+rVV10", "starting_structure": "a calculated one from the Alexandria database"}, "values": {"r²SCAN_gap_without_the_coupling_eV": 1.24, "r²SCAN_gap_with_the_coupling_eV": 0.69, "valence_top_at": "near k = (0.02, 0.01, 0)", "conduction_bottom_at": "near k = (0.51, 0, 0.06)", "valence_spin_splitting_meV": 110, "valence_spin_splitting_coefficient_α_eV_Å": 1.6, "conduction_spin_splitting_meV": 530, "conduction_spin_splitting_coefficient_α_eV_Å": 3.0}, "ground_state": {"method": "r²SCAN+rVV10", "program": "dft", "energy_above_hull_meV_per_atom": 51, "magnetic_order": "none"}, "notes_on_the_results": {"notes": ["In so narrow a gap the coupling may have inverted the bands, which this calculation doesn't check.", "Without the coupling, the valence edge at Γ has three levels within 1.17 eV. With it, the second pair of levels there lies 959 meV lower than the first, and the third 1.66 eV lower. The closest fit to one threefold level has a split-off energy of 868 meV. That doesn't count as a value, since levels so far apart may be unrelated, and fit by chance.", "Without the coupling, the conduction edge at the zone-boundary point k = (0.5, 0, 0.5) has three levels within 1.90 eV. With it, the second pair of levels there lies 1.31 eV higher than the first, and the third 2.28 eV higher. The closest fit to one threefold level has a split-off energy of 1.04 eV. That doesn't count as a value, since levels so far apart may be unrelated, and fit by chance.", "Spins at the valence edge: the band's two branches lie 107 meV apart. The edge lies 0.038 Å⁻¹ from Γ, where time reversal makes them meet, and 31 meV higher than the band there. Near Γ they part by 2αk, with a linear coefficient α of 1.58 eV Å across [0 0 1] and next to nothing along it. The spins circle round the point at right angles to k, in Rashba's pattern. Their component along any one axis makes up at most 50% of their squared length, with each direction of k weighted by its splitting squared. Rashba's pattern makes up 100% of the spins' squared length, with the same weights.", "Spins at the conduction edge: the band's two branches lie 526 meV apart. The edge lies 0.112 Å⁻¹ from the zone-boundary point k = (0.5, 0, 0.5), where time reversal makes them meet, and 203 meV lower than the band there. Near that point they part by 2αk, with a linear coefficient α of 3.00 eV Å roughly along [2 1 −2], 0.64 along [0 1 0], and next to nothing at right angles to both. The spins keep mostly to one axis, along [0 1 0]. Their component along it makes up 97% of their squared length, with each direction of k weighted by its splitting squared. The points that are equivalent to it, or nearly, have other axes, and over them all the share is 49%. Rashba's pattern makes up 66% of the spins' squared length, with the same weights."]}, "run_times": {"this_property": ["r²SCAN single point, 2 runs (4 atoms): 6 s (64 k-points) and 11 s (256 k-points) on 4 vCPUs (Intel Xeon).", "r²SCAN single point with band energies, 3 runs (4 atoms, 64 k-points): from 9 s (bands at 20 k-points) to 12 s (bands at 12 k-points) on 4 vCPUs (Intel Xeon), summing to 33 s.", "r²SCAN+SOC single point with band energies (4 atoms, 64 k-points, with a search for the band edges over many further k-points): 14 s on 16 vCPUs (Intel Xeon).", "Together these used 7.1 vCPU-minutes."]}}